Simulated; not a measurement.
{"formula": "RbCeTiSe4", "space_group": "P2_1/m", "property": "magnetic ground state among collinear orders", "method": {"name": "r²SCAN+rVV10", "program": "dft", "known_error": "On compounds of Ce, Yb and the actinides in our tests, it told rightly whether a magnet has a net moment or is an antiferromagnet in 29 of 41, and gave moments to 30 of 43 that have no magnetic order. Its competing phases and elements may have used any of our builds. Put on one zero, their energies agreed within 0.13 meV per atom in nine of ten, but about one magnetic run in fifty ended in another state."}, "notes": ["The moments are spins alone, and a site's is that within a sphere whose radius is about 0.4 of its atom's shortest bond.", "r²SCAN leaves the 4f electron of trivalent Ce at the Fermi level, which can make an insulator a metal. A partly filled 4f shell has several states in r²SCAN, and a calculation can end in one that is up to 0.1 eV per atom above the lowest.", "The moment on Ce is the spin alone, without the orbital moment, which opposes the spin and is usually larger."], "caution": "Some of these results are doubtful; see the notes after them.", "structure": {"cell": {"a": 6.994, "b": 6.946, "c": 9.3, "beta": 108.59}, "sites": [["Rb", "2e", 0.2342, 0.25, 0.4377], ["Ce", "2e", 0.2723, 0.25, 0.9499], ["Ti", "2e", 0.7176, 0.25, 0.82], ["Se", "2e", 0.9221, 0.25, 0.0756], ["Se", "2e", 0.9203, 0.25, 0.66], ["Se", "4f", 0.4847, 0.5096, 0.7821]], "relaxed_in": "r²SCAN+rVV10", "starting_structure": "a calculated one from the Alexandria database"}, "values": {"magnetic_order": "ferromagnetic", "kind_of_order_is_decided_in_this_method": false, "net_moment_μB_per_formula_unit": 1.0, "magnetisation_T": 0.054, "site_moments_μB": {"Ce": 0.99}, "list_of_orders": [{"order": "spins opposed in none of the Ce–Ce pairs at 4.60 Å, none at 5.45 Å, none at 6.95 Å, none at 6.99 Å and all at 8.73 Å", "energy_meV_per_magnetic_atom": -0.2}, {"order": "spins opposed in half of the Ce–Ce pairs at 4.60 Å, half at 5.45 Å, all at 6.95 Å, none at 6.99 Å and half at 8.73 Å", "energy_meV_per_magnetic_atom": -0.2}, {"order": "spins opposed in all of the Ce–Ce pairs at 4.60 Å, all at 5.45 Å, none at 6.95 Å, none at 6.99 Å and all at 8.73 Å", "energy_meV_per_magnetic_atom": 0.0}, {"order": "parallel spins", "energy_meV_per_magnetic_atom": 0}]}, "ground_state": {"method": "r²SCAN+rVV10", "program": "dft", "energy_above_hull_meV_per_atom": 27}, "notes_on_the_results": {"notes": ["By their coarse meshes of k-points, the list's energies can be several meV off.", "The lowest orders that were compared lie within 1 meV per magnetic atom of each other, so in this method the crystal would order only below about 10 K, if at all, unless other pairs of spins couple more strongly.", "The magnetic order is undecided, since the lowest states are too close to rank with confidence. One of them has opposed spins and no net moment, and the values are for another.", "This is the lowest state found from 11 collinear starts. The list's distances and energies, per Ce, are from rougher runs with fewer k-points, on the structure relaxed from parallel spins. The differences below zero are too small for those runs to tell, and the lowest had no final run. The list leaves out further states, from 0.0 up.", "Beside the open 4f shell of trivalent Ce, the gap in r²SCAN+rVV10 usually opens at the 4f levels, and one of this size was typically a third of HSE06's in our tests."]}}